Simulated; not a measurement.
{"property": "migration barrier of a dopant or an impurity", "host": "Ge", "host_structure": "diamond-cubic", "guest": "Ru", "defect": "interstitial Ru", "charge": 0, "unpaired_electrons": 2, "choice_of_charge": "A rough first look in r²SCAN tried the charges +2, +1 and 0. This one was taken as the lowest of those over part of the gap. It needn't be the stable one at a given Fermi level.", "definition": "The highest point of the lowest path that was found on which the guest can travel without end in at least one direction, counted from the defect's lowest form (a form is a relaxed local minimum), at a fixed charge and spin. As for diffusion in equilibrium, the path needn't pass through that form, though a guest that starts there has to get out of it first. The guest may take a host atom's site while that atom stays beside it (within 3.3 Å for the lowest form, unless the path has a lower one, and about 4.7 Å on the way, or 0.3 Å more in the larger cell). It leaves out the energy to form the defect, and any trapping at others.", "method": "Plane-wave PAW DFT in our DFT code, on the host's r²SCAN lattice, with the supercell fixed and all atoms free. Forms were relaxed from many starts and joined by climbing-image elastic bands, in r²SCAN at 420 eV, in 64 sites with 2×2×2 k-points. The search then went on from its low forms and hops in 216 sites with one mean-value k-point. In all it took 140 relaxations and 79 bands in r²SCAN. r²SCAN's barrier is from single points on the deciding structures, at 520 eV with 2×2×2 k-points. HSE06's adds to each of those the change from r²SCAN to HSE06 in the 64-site cell, where both relaxed the forms and the bands. HSE06 had no search of its own. The number of unpaired electrons was held, and a path on which it changes could be lower. There is no zero-point, thermal, spin–orbit or added dispersion term.", "known_errors": "Against measured barriers of interstitials, r²SCAN missed 13 in covalent semiconductors, mostly silicon, by 0.11 eV on average (at worst 0.75 too low); 5 of H, Li and He in TiO₂, SnO₂ and In₂O₃ by 0.42 eV on average (at worst 1.15 too low); and 10 loosely measured ones, most in nitrides, by 0.43 eV on average (at worst 1.15 too low). HSE06 did about as well. None was of a halogen or in HfO₂, ZrO₂ or Al₂O₃, and a measured barrier can include trapping or be along a harder direction. The search can miss a lower form or path. A second one, with other random starts and twice the effort, moved 3 of 97 barriers by over 0.1 eV. VASP, on the same structures, came within 0.02 eV of 18 r²SCAN barriers of closed-shell defects in hosts with a gap, on average, and 0.11 at worst.", "migration_barrier_eV": {"r2SCAN": 0.47, "HSE06": 0.54}, "r2SCAN_barrier_is_for_travel": "in all three dimensions", "directions": {"about": "These are r²SCAN's as relaxed, and those by extent count from form A. Directions and planes are in the conventional cell, and stand for their equivalents, which together may span more dimensions than one path does. All but the lowest had a lighter search, and so are upper bounds.", "r2SCAN_barriers_by_extent_of_travel_eV": {"in all three dimensions": 0.42}}, "path": {"about": "Structures and energies here are r²SCAN's as relaxed, before the final single points, and energies count from form A. A letter stands for all of a form's copies by symmetry, and a hop may be taken either way. Up to five of the lowest forms are listed, with those on the path. Other atoms than those named may lie well off their sites. A hop's end can differ from its form's energy, since with few k-points the copies do, and since nearly alike structures count as one form.", "forms": {"A": {"r2SCAN_energy_eV": 0.0, "is": "Ru between the sites. Nearest to the guest are 4 Ge at 2.52 to 2.55 Å and 6 Ge at 2.84 to 2.87 Å."}, "B": {"r2SCAN_energy_eV": 0.24, "is": "Ru between the sites. Nearest to the guest are 6 Ge at 2.41 to 2.53 Å."}, "C": {"r2SCAN_energy_eV": 0.41, "is": "Ru between the sites. Nearest to the guest are 6 Ge at 2.45 to 2.49 Å."}, "D": {"r2SCAN_energy_eV": 0.75, "is": "Ru on a site of Ge, with a displaced Ge atom 2.3 Å from it. Nearest to the guest are 5 Ge at 2.32 to 2.44 Å."}}, "hops": [{"hop": 1, "between": ["A", "B"], "largest_moves": "Ru by 1.2 Å", "r2SCAN_energies_along_it_eV": [0.0, 0.18, 0.42, 0.25, 0.31], "is_the_highest": true, "its_moments_or_occupations_change_on_the_way": true}], "a_sequence_of_hops_that_repeats": [1, 1], "at_the_highest_saddle": "Nearest to the guest are 6 Ge at 2.39 to 2.72 Å."}, "other_spins_with_energies_over_this_lowest_form": [{"unpaired_electrons": 0, "is_a_closed_shell": true, "lowest_form_eV": {"r2SCAN_in_the_smaller_cell": 0.32}, "top_of_its_path_eV": {"r2SCAN_in_the_smaller_cell": 0.48}}], "r2SCAN_as_relaxed_by_sites_in_the_supercell_eV": {"64": 0.44, "216": 0.42, "64, for the larger cell's form and saddle": 0.44}, "structures": {"about": "The cells are the host's r²SCAN ones. The atoms are those within 4.5 Å of the guest, in Å from it, as r²SCAN relaxed them. The saddle needn't lie beside the lowest form.", "space_group": "Fd-3m (227)", "conventional_cell_ang": [[5.675, 0.0, 0.0], [0.0, 5.675, 0.0], [0.0, 0.0, 5.675]], "supercell_ang": [[0.0, -17.025, 0.0], [-17.025, 0.0, 0.0], [0.0, 0.0, -17.025]], "lowest_form": ["Ru 0.00 0.00 0.00", "Ge -1.45 1.45 -1.45", "Ge 1.48 1.44 1.48", "Ge 1.48 -1.48 -1.44", "Ge -1.45 -1.48 1.48", "Ge 0.01 2.84 0.01", "Ge 0.01 -0.01 -2.84", "Ge -2.84 -0.02 0.01", "Ge 2.87 -0.01 0.01", "Ge 0.01 -0.01 2.87", "Ge 0.01 -2.87 0.01"], "highest_saddle": ["Ru 0.00 0.00 0.00", "Ge -0.43 0.32 -2.33", "Ge 1.15 1.95 -0.82", "Ge -2.03 -1.20 -0.78", "Ge 0.97 -1.12 2.08", "Ge 2.47 0.33 0.58", "Ge -0.49 -2.60 0.62", "Ge -1.83 1.66 1.96", "Ge -0.43 3.18 0.59", "Ge -3.38 0.27 0.62", "Ge -0.45 0.29 3.49", "Ge 0.97 -1.12 -3.71", "Ge 3.83 -1.11 -0.84", "Ge 2.38 -2.51 -2.24", "Ge 0.96 -3.95 -0.82", "Ge -1.88 1.74 -3.67"]}, "warnings_in_any_run_including_those_set_aside": {"cutoff_below_recommended": "The cutoff of 420 eV is below the recommended 500 eV.", "changed_orbitals": "An atom's p, d or f electrons moved to other orbitals or atoms between two SCF runs.", "neb_electronic_states": "The barrier may be based on energies from two different electronic states.", "neb_end_point": "The last end point has a residual force of 0.109 eV/Å, so the barrier from this end point is underestimated."}, "run_times": ["a first look at one charge, with several r²SCAN relaxations side by side, in our DFT code (65 atoms): 1,504 s on 16 vCPUs (AMD EPYC).", "a stretch of the search, which is many r²SCAN relaxations and elastic bands, in our DFT code, 6 runs (65 to 217 atoms): 4,739 to 11,105 s each on 32 vCPUs (AMD EPYC, Intel Xeon).", "r²SCAN single point, in our DFT code, 6 runs (65 atoms): 39 to 180 s each on 16 vCPUs (AMD EPYC, Intel Xeon).", "a stretch of the search, which is many r²SCAN relaxations and elastic bands, in our DFT code, 7 runs (65 atoms): 1,418 to 6,975 s each on 16 vCPUs (AMD EPYC, Intel Xeon).", "r²SCAN single point, at the higher cutoff and on the finer mesh, in our DFT code, 2 runs (217 atoms): 696 to 716 s each on 32 vCPUs (AMD EPYC).", "relaxations in r²SCAN and then in HSE06, in our DFT code (65 atoms): 950 s on 16 vCPUs (AMD EPYC).", "elastic bands in r²SCAN and then in HSE06, with their ends' relaxations, in our DFT code, 2 runs (65 atoms): 2,550 to 4,459 s each on 32 vCPUs (AMD EPYC, Intel Xeon).", "HSE06 single point, in our DFT code (65 atoms): 1,014 s on 16 vCPUs (AMD EPYC)."]}